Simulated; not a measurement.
{"formula": "CaSnN2", "space_group": "Pna2_1", "property": "relaxed structure and formation energy", "method": {"name": "r²SCAN", "program": "dft", "known_error": "On compounds other than oxides and halides in our tests, it missed measured formation enthalpies by 0.06 eV per atom and volumes by 1.6% on average. Its competing phases and elements may have used one too. Put on one zero, their energies agreed within 0.13 meV per atom in nine of ten, but about one magnetic run in fifty ended in another state."}, "notes": ["A learned potential took the relaxation's first steps, and DFT finished it. No distortion of lower symmetry was looked for, except any that an order of spins or orbitals brings, so the crystal may be unstable against one.", "The values with spin–orbit coupling rest on a further run, with no atom moved. All the others leave it out.", "The hull is built from a list of measured and predicted phases of these elements, in the same method. Most of those were relaxed by a learned potential and then loosely by DFT, which in a few left the potential's cell as it was.", "A label such as N1 counts that element's sites, in the structure's order.", "The formation energy is relative to fcc Ca, grey Sn and N₂ molecules.", "The relaxed crystal is itself among the listed phases, one from the Materials Project.", "The gap in r²SCAN is typically 20 to 30% too narrow, by our tests."], "structure": {"cell": {"a": 6.11, "b": 7.708, "c": 5.603}, "sites": [["Ca", "4a", 0.0824, 0.1229, 0], ["Sn", "4a", 0.0695, 0.6271, 0.0167], ["N", "4a", 0.0487, 0.6031, 0.3849], ["N", "4a", 0.0997, 0.1471, 0.4303]], "relaxed_in": "r²SCAN", "before_relaxation": {"source": "a calculated one from the Materials Project", "space_group": "Pna2_1", "cell": {"a": 6.124, "b": 7.719, "c": 5.619}, "sites": [["Ca", "4a", 0.083, 0.1227, 0], ["Sn", "4a", 0.0694, 0.6272, 0.0168], ["N", "4a", 0.0481, 0.603, 0.3842], ["N", "4a", 0.1003, 0.1474, 0.4303]]}}, "values": {"formation_energy_eV_per_atom": -0.579, "energy_above_hull_meV_per_atom": 25, "cohesive_energy_eV_per_atom": 4.31, "band_gap_eV": 1.8, "gap_is_direct": true, "least_direct_gap_eV": 1.8, "density_g_per_cm3": 4.7, "volume_Å3_per_atom": 16.49, "magnetic_order": "none", "formation_energy_with_spin_orbit_eV_per_atom": -0.575, "band_gap_with_spin_orbit_eV": 1.8, "least_direct_gap_with_spin_orbit_eV": 1.8, "dimensions_of_bonding": 3, "is_polar": true, "nearest_neighbours_Å": {"Sn–N": 2.05, "Ca–N": 2.35}, "neighbours": {"Ca": "5 N (4 at 2.35 to 2.42 and 1 at 3.20 Å) [distorted CaN₅ trigonal bipyramid]", "Sn": "4 N (1 at 2.05, 1 at 2.07 and 2 at 2.08 Å) [SnN₄ tetrahedron, angles 105 to 118°]", "N1": "2 Sn at 2.05 and 2.07 Å (117° apart) and 2 Ca at 2.35 Å", "N2": "2 Sn at 2.08 Å (119° apart) and 3 Ca (1 at 2.39, 1 at 2.42 and 1 at 3.20 Å)"}, "shortest_distances_of_other_pairs_Å": {"Ca–Sn": 3.44, "Sn–Sn": 3.52, "Ca–Ca": 3.53}, "lowest_mixture_of_other_formulas": [{"formula": "Ca2SnN2", "space_group": "Cmce", "share_of_atoms": 0.625, "formation_energy_eV_per_atom": -0.824, "structure_is_from": "the Materials Project"}, {"formula": "N2", "space_group": "Pa-3", "share_of_atoms": 0.25, "formation_energy_eV_per_atom": -0.016, "structure_is_from": "the Materials Project"}, {"formula": "Sn", "share_of_atoms": 0.125}], "energy_above_that_mixture_meV_per_atom": -60}, "measured": ["Measured on CaSnN2 (R-3m): band gap 2.3 eV (UV-vis diffuse reflectance)."], "notes_on_the_results": {"notes": ["Through its 5 N, Ca shares edges with 2 Ca and 2 Sn, and corners with 4 Ca (Ca–N–Ca 101 to 171°) and 6 Sn. Through its 4 N, Sn shares edges with 2 Ca, and corners with 6 Ca and 4 Sn (Sn–N–Sn 117 to 119°).", "The crystal lies 25 meV per atom above another structure of this formula, one from Alexandria in space group R-3m. That structure has a formation energy of −0.604 eV per atom and 13.1 Å³ per atom, and is listed with 4 atoms in its primitive cell. On its own mesh of k-points, that structure's gap is 2.1 eV in r²SCAN.", "No moments survive from a start with parallel spins.", "The band gap is direct, at Γ."]}, "run_times": {"relaxation_and_ground_state": ["The learned potential PET-MAD, first guess at the structure, which DFT may not use (16 atoms): 10 s on 4 vCPUs (AMD EPYC).", "r²SCAN single point, 3 runs (16 atoms): from 12 s (36 k-points, spin-polarised) to 20 s (150 k-points) on 4 vCPUs, summing to 47 s.", "r²SCAN relaxation (16 atoms, 36 k-points, 4 steps): 50 s on 4 vCPUs (Intel Xeon).", "r²SCAN single point with band energies, 2 runs (16 atoms, 36 k-points): 16 s (bands at 4 k-points) and 21 s (bands at 72 k-points) on 4 vCPUs (Intel Xeon).", "r²SCAN+SOC single point with band energies (16 atoms, 24 k-points, bands at 12 k-points): 33 s on 4 vCPUs (Intel Xeon 6975P-C).", "Together these used 12 vCPU-minutes."]}}